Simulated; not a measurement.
{"formula": "Cu2Te2O5Cl2", "space_group": "P-4", "property": "effective masses", "method": {"name": "r²SCAN without spin–orbit coupling or phonons, as the bare bands' conductivity masses, averaged over each edge's carriers at 300 K", "program": "The DFT code and BoltzTraP2 26.3.1", "known_error": "We have no test on magnets or on bands as narrow as its electrons' and holes', whose masses depend strongly on the functional, and whose real carriers often hop as small polarons."}, "notes": ["A carrier's mass is the harmonic mean over directions.", "The distance to the next band is the least at one k-point, among the states within 0.1 eV of the edge.", "The moments are held in their order, which a real crystal may have lost at 300 K. Another order, even of nearly the same energy, can halve or double a heavy mass.", "The remaining notes are on the crystal's structure and ground state.", "r²SCAN can choose the wrong magnetic order, or give one to a crystal that really has none."], "caution": "Some of these results are doubtful; see the notes after them.", "values": {"electron_mass_mₑ": 27, "electron_masses_by_direction_mₑ": {"in the ab plane": 38, "along c": 16}, "electron_density_of_states_mass_mₑ": 15, "effective_density_of_conduction_states_at_300_K_per_cm3": 1.5e+21, "distance_to_the_next_conduction_band_of_its_spin_eV": 0.03, "hole_mass_mₑ": 15, "hole_masses_by_direction_mₑ": {"in the ab plane": 23, "along c": 8.9}, "hole_density_of_states_mass_mₑ": 13, "effective_density_of_valence_states_at_300_K_per_cm3": 1.1e+21, "distance_to_the_next_valence_band_of_its_spin_eV": 0.0}, "structure": {"cell": {"a": 7.695, "c": 6.322}, "sites": [["Cu", "4h", 0.0419, 0.2286, 0.1543], ["Te", "4h", 0.1454, 0.3256, 0.6391], ["Cl", "4h", 0.2698, 0.4044, 0.1845], ["O", "2g", 0, 0.5, 0.7733], ["O", "4h", 0.0302, 0.7331, 0.4442], ["O", "4h", 0.0799, 0.1678, 0.8579]], "relaxed_in": "r²SCAN", "starting_structure": "a measured one from the Crystallography Open Database"}, "ground_state": {"method": "r²SCAN", "program": "dft", "energy_above_hull_meV_per_atom": 0, "magnetic_order": "antiferromagnetic"}, "notes_on_the_results": {"notes": ["The gap of these bands, 1.52 eV, is well under HSE06's, 3.41, but HSE06 can overstate the gaps of such compounds, so either may be the nearer.", "The magnetic cell is twice as large as the crystal's primitive cell. That folds the bands, so the next band can be the same one, brought from another wavevector.", "The remaining notes are on the crystal's structure and ground state.", "Without a U, the gap in r²SCAN of a compound with moments on an open d shell can be several times too narrow."]}, "run_times": {"this_property": ["r²SCAN single point with band energies, 7 runs (44 atoms, 4×4×4 k-mesh, spin-polarised): from 40 s (bands at 1 k-point) to 6.7 min (bands at 160 k-points) on 16 vCPUs (AMD EPYC), summing to 29 min.", "BoltzTraP2, band interpolation and Boltzmann transport (44 atoms, 24 bands, 85 irreducible k-points): 7 s on 4 vCPUs (AMD EPYC).", "Together these used 7.7 vCPU-hours."]}}